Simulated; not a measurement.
{"material": "amorphous SiO₂/largely crystalline HfO₂ with an oxide layer of 75% Li and 25% Mo", "family": "dipole layers between amorphous silica and largely crystalline hafnia", "design": {"dopant": "Mo", "codopant": "Li", "share": 75}, "added_cations_1e14_per_cm2": {"Li": 5.44, "Mo": 1.81}, "method": "Learned potentials made this structure. NEP89 quenched the two films, and PET-MAD relaxed them, and then, with every mass set to 25 u, melted the middle of the stack at 5000 K, held it at 3200 K for 4.5 ps, cooled it to 1400 K in 9 ps and then to 100 K, and relaxed it. r²SCAN at 500 eV (PAW, Γ point, dipole correction) then relaxed it for up to 12 steps, towards 0.12 eV/Å. Atoms tagged 0 stayed where the potentials put them, and those tagged 2 moved as one body. The undoped stacks' and crystalline oxides' values were calculated beforehand in the DFT code, with the same PAW files. A threshold shift is the vacuum step of a blank, which is the same stack with a layer of HfO₂, less this stack's.", "check_against_measurements": "This method missed its check: for six elements, differences between mean shifts were 0.32 V off, where 0.25 was allowed and predicting no change gives 0.44. That supports a large change's direction, and not its size. The other quantities are unchecked. No measured shift was compared for Li. No measured shift was compared for Mo.", "limits": "There is no silicon channel, gate metal or fixed charge, and the layer was put at the interface by hand. The potentials have no explicit long-range electrostatics. PET-MAD's energies favour large dipoles more than r²SCAN's do, so it probably exaggerates differences between layers. The slab's free faces can set its gap. The melt's height is fixed by an assumed volume for each oxide, which the added thickness mostly repeats.", "note": "This is one small glass. Its step scatters from glass to glass by 0.6 to 1.2 V, depending on the layer, so only the mean of many is a prediction. A state's shares are as the DFT code divides it among the atoms, and another division would give other shares.", "zero_of_the_shifts": "The blank only adds HfO₂ to HfO₂, which should shift nothing, yet its vacuum step lies 0.26 ± 0.05 V from that of the stack with no layer, for an unknown cause. So the zero of these shifts is unsure by about that much, and those from the blank were mostly more negative than the measured ones.", "threshold_shift_of_all_cells_V": {"mean": -0.818, "standard_error": 0.082, "cells": 128, "mean_from_the_stack_with_no_layer": -0.553}, "r2SCAN": {"vacuum_step_hafnia_less_silica_eV": -0.493, "slab_gap_eV": 2.314, "highest_filled_state_shares": {"O": 0.95, "Si": 0.0, "Hf": 0.05, "Mo": 0.0, "Li": 0.0}, "lowest_empty_state_shares": {"O": 0.39, "Si": 0.0, "Hf": 0.06, "Mo": 0.53, "Li": 0.01}, "threshold_shift_V": -0.859, "largest_force_left_eV_per_angstrom": 0.106, "dopants": {"Li": {"effective_coordination_number": 3.36, "oxygen_bond_angstrom": 1.993, "share_of_its_oxygens_on_Si": 0.62, "share_of_its_oxygens_on_Hf": 0.44}, "Mo": {"effective_coordination_number": 4.42, "oxygen_bond_angstrom": 1.819, "share_of_its_oxygens_on_Si": 0.1, "share_of_its_oxygens_on_Hf": 0.8}}, "Si_O_Si_bridges": 43, "oxygens_on_one_Si": 10, "O_O_bonds": 0}, "structure_from_the_learned_potentials": {"cell_angstrom": [10.5, 10.5, 28.0], "elements": "O O O O Si O O Si O Si O Si O O O O O Si Si O O Si Si Si O Si O O O Si O O O Si Si O O O Si O Si O O Si O Si O O Si O O O O O Si O O O O O O Si O Si Si O O O Si O O Si O O Hf O O O O O Hf O Hf Hf O O O Hf Hf O Hf Hf O O Hf Hf O O O O O O O O O Hf O O Hf Hf O O O O O O O Hf O O O Hf Hf Hf O Hf Hf O O O Hf O O O Hf O O O Hf O Hf O Hf O O O O Mo Li Li Li Li O O O Li O O Li Mo O", "tags": "11101010110011101010101001111111010100000111000000000001100111001111000111221212221211212222211111112212122121221211212111211122221221122111212211111111111111111", "positions_angstrom": [[2.518, 5.58, 11.343], [7.834, 8.185, 9.75], [9.181, 3.455, 13.226], [5.884, 2.443, 5.476], [10.182, 0.664, 10.206], [0.564, 1.267, 5.39], [6.773, 2.346, 12.501], [8.22, 1.629, 8.276], [8.775, 5.844, 9.087], [3.862, 5.527, 10.392], [4.979, 0.571, 7.241], [3.121, 4.092, 7.658], [6.413, 8.117, 12.09], [0.251, 9.798, 9.448], [0.687, 6.971, 12.569], [8.508, 2.124, 5.236], [9.063, 8.747, 12.044], [9.2, 8.319, 5.853], [1.324, 8.638, 8.964], [8.0, 7.351, 5.247], [5.497, 0.854, 9.883], [5.835, 0.018, 8.494], [7.805, 7.959, 11.394], [1.862, 1.843, 8.753], [3.276, 1.653, 5.607], [4.187, 8.061, 8.916], [8.721, 1.376, 9.829], [3.316, 4.934, 8.999], [10.478, 5.093, 10.886], [1.059, 6.281, 11.157], [7.994, 3.994, 10.973], [1.014, 7.328, 9.903], [7.012, 6.582, 7.524], [8.907, 5.306, 10.593], [3.934, 6.487, 6.145], [2.898, 8.996, 9.2], [9.583, 1.3, 7.472], [5.411, 6.386, 5.451], [4.66, 1.943, 6.425], [0.157, 7.94, 5.203], [6.974, 6.236, 5.922], [10.309, 0.45, 11.815], [3.153, 1.754, 9.708], [7.72, 3.666, 12.577], [1.915, 0.639, 7.661], [9.534, 1.0, 5.869], [1.792, 3.168, 7.79], [2.84, 7.321, 5.286], [8.152, 7.243, 8.484], [7.395, 0.229, 8.087], [2.162, 9.77, 5.4], [4.149, 7.168, 7.587], [7.429, 4.682, 5.604], [3.195, 5.057, 6.37], [1.643, 8.293, 5.783], [4.359, 2.061, 11.972], [4.368, 7.059, 10.167], [9.048, 9.944, 5.602], [7.467, 2.858, 7.517], [8.262, 6.398, 11.594], [5.002, 4.706, 11.12], [5.342, 2.024, 13.284], [4.41, 3.12, 7.514], [1.981, 0.748, 6.016], [4.078, 0.953, 10.774], [0.653, 1.87, 9.782], [5.486, 8.99, 8.752], [3.593, 10.17, 11.537], [7.337, 3.072, 5.909], [9.196, 7.953, 7.456], [1.437, 8.235, 7.38], [9.654, 9.948, 12.928], [2.567, 0.739, 14.927], [0.503, 8.885, 19.136], [2.3, 0.59, 22.369], [0.547, 6.988, 22.793], [2.244, 6.81, 15.198], [2.303, 9.836, 20.784], [5.838, 3.198, 17.093], [5.8, 9.844, 20.781], [9.299, 0.591, 22.367], [5.8, 7.317, 20.982], [9.221, 10.227, 18.563], [5.8, 0.594, 22.365], [7.581, 0.87, 18.755], [0.607, 3.382, 19.192], [5.8, 2.067, 20.975], [0.835, 0.192, 15.831], [7.551, 8.43, 21.265], [7.55, 4.548, 22.738], [5.799, 5.843, 22.37], [0.551, 3.176, 21.267], [4.051, 4.547, 22.741], [4.962, 5.954, 15.819], [6.279, 4.34, 15.364], [8.403, 6.947, 17.238], [2.191, 9.343, 16.598], [7.785, 2.717, 15.189], [6.514, 6.422, 18.276], [3.94, 5.578, 18.351], [0.55, 4.546, 22.738], [9.3, 7.312, 20.972], [6.946, 4.79, 13.439], [7.553, 6.99, 22.792], [7.769, 5.347, 16.144], [7.551, 3.18, 21.264], [2.3, 7.309, 20.978], [9.42, 7.634, 15.671], [4.049, 8.428, 21.268], [4.111, 10.337, 15.832], [7.55, 9.798, 22.74], [0.548, 9.796, 22.735], [4.353, 6.324, 13.313], [2.3, 2.059, 20.977], [4.39, 2.986, 19.175], [0.288, 2.114, 14.914], [4.048, 6.989, 22.797], [4.772, 7.264, 17.903], [9.301, 2.062, 20.977], [0.318, 9.435, 14.037], [6.039, 0.381, 16.596], [2.175, 9.844, 18.616], [4.049, 3.18, 21.266], [7.585, 0.754, 15.355], [3.804, 8.857, 14.068], [9.425, 4.148, 18.708], [2.299, 5.84, 22.37], [5.799, 4.595, 20.783], [4.049, 1.739, 22.792], [4.051, 9.797, 22.742], [5.661, 4.497, 18.698], [7.549, 1.741, 22.79], [9.297, 9.84, 20.782], [0.709, 0.6, 17.827], [5.702, 1.453, 18.326], [9.301, 4.589, 20.78], [0.55, 1.737, 22.796], [3.894, 0.508, 17.822], [0.37, 7.136, 14.488], [4.875, 3.269, 14.195], [9.3, 5.842, 22.364], [9.739, 5.985, 18.204], [0.551, 8.425, 21.264], [2.302, 4.588, 20.785], [8.448, 0.128, 13.723], [7.493, 3.579, 19.161], [9.156, 0.09, 16.414], [3.945, 7.176, 14.751], [4.04, 4.321, 12.75], [4.839, 8.975, 12.238], [2.398, 4.309, 18.947], [6.089, 6.133, 12.241], [9.586, 3.381, 16.824], [5.508, 0.688, 14.188], [0.057, 5.087, 14.846], [2.587, 10.264, 13.122], [3.821, 8.507, 19.08], [8.165, 8.604, 18.398], [5.917, 3.138, 10.632], [9.728, 3.497, 15.057], [4.768, 8.367, 16.205]]}, "structure_after_r2SCAN": {"cell_angstrom": [10.5, 10.5, 28.0], "elements": "O O O O Si O O Si O Si O Si O O O O O Si Si O O Si Si Si O Si O O O Si O O O Si Si O O O Si O Si O O Si O Si O O Si O O O O O Si O O O O O O Si O Si Si O O O Si O O Si O O Hf O O O O O Hf O Hf Hf O O O Hf Hf O Hf Hf O O Hf Hf O O O O O O O O O Hf O O Hf Hf O O O O O O O Hf O O O Hf Hf Hf O Hf Hf O O O Hf O O O Hf O O O Hf O Hf O Hf O O O O Mo Li Li Li Li O O O Li O O Li Mo O", "tags": "11101010110011101010101001111111010100000111000000000001100111001111000111221212221211212222211111112212122121221211212111211122221221122111212211111111111111111", "positions_angstrom": [[2.557, 5.599, 11.345], [7.857, 8.197, 9.744], [9.289, 3.511, 13.133], [5.884, 2.443, 5.476], [10.181, 0.683, 10.189], [0.564, 1.267, 5.39], [6.83, 2.429, 12.455], [8.22, 1.629, 8.276], [8.819, 5.858, 9.056], [3.886, 5.538, 10.381], [4.979, 0.571, 7.241], [3.121, 4.092, 7.658], [6.462, 8.132, 12.074], [0.262, 9.81, 9.443], [0.751, 7.04, 12.533], [8.508, 2.124, 5.236], [9.109, 8.796, 12.041], [9.2, 8.319, 5.853], [1.339, 8.657, 8.957], [8.0, 7.351, 5.247], [5.506, 0.871, 9.864], [5.835, 0.018, 8.494], [7.864, 7.992, 11.391], [1.862, 1.843, 8.753], [3.276, 1.653, 5.607], [4.192, 8.072, 8.905], [8.717, 1.39, 9.827], [3.327, 4.933, 8.998], [10.539, 5.116, 10.862], [1.106, 6.31, 11.145], [8.044, 4.043, 10.924], [1.056, 7.339, 9.882], [7.012, 6.582, 7.524], [8.972, 5.343, 10.564], [3.934, 6.487, 6.145], [2.914, 9.023, 9.18], [9.583, 1.3, 7.472], [5.411, 6.386, 5.451], [4.66, 1.943, 6.425], [0.157, 7.94, 5.203], [6.974, 6.236, 5.922], [10.339, 0.504, 11.79], [3.148, 1.775, 9.712], [7.807, 3.725, 12.533], [1.915, 0.639, 7.661], [9.534, 1.0, 5.869], [1.792, 3.168, 7.79], [2.84, 7.321, 5.286], [8.152, 7.243, 8.484], [7.395, 0.229, 8.087], [2.162, 9.77, 5.4], [4.149, 7.168, 7.587], [7.429, 4.682, 5.604], [3.195, 5.057, 6.37], [1.643, 8.293, 5.783], [4.418, 2.097, 11.941], [4.377, 7.073, 10.153], [9.048, 9.944, 5.602], [7.467, 2.858, 7.517], [8.357, 6.442, 11.57], [5.034, 4.734, 11.114], [5.404, 2.119, 13.25], [4.41, 3.12, 7.514], [1.981, 0.748, 6.016], [4.102, 0.989, 10.763], [0.64, 1.891, 9.757], [5.499, 8.988, 8.746], [3.62, 10.195, 11.504], [7.337, 3.072, 5.909], [9.196, 7.953, 7.456], [1.437, 8.235, 7.38], [9.71, 10.004, 12.914], [2.719, 0.87, 14.831], [0.696, 9.104, 19.036], [2.504, 0.823, 22.26], [0.751, 7.222, 22.684], [2.327, 6.959, 15.184], [2.507, 10.07, 20.676], [6.002, 3.331, 17.006], [6.004, 10.077, 20.673], [9.503, 0.824, 22.258], [6.004, 7.55, 20.873], [9.43, 10.423, 18.484], [6.004, 0.827, 22.257], [7.78, 1.068, 18.645], [0.804, 3.608, 19.074], [6.004, 2.3, 20.867], [1.006, 0.335, 15.747], [7.755, 8.664, 21.156], [7.754, 4.782, 22.63], [6.004, 6.076, 22.261], [0.755, 3.409, 21.158], [4.255, 4.781, 22.633], [5.036, 6.079, 15.778], [6.373, 4.475, 15.31], [8.513, 7.14, 17.162], [2.362, 9.499, 16.527], [7.928, 2.844, 15.121], [6.652, 6.665, 18.212], [4.121, 5.744, 18.32], [0.754, 4.779, 22.63], [9.504, 7.545, 20.864], [7.066, 4.873, 13.392], [7.757, 7.224, 22.683], [7.8, 5.498, 16.163], [7.755, 3.414, 21.156], [2.504, 7.542, 20.87], [9.463, 7.774, 15.534], [4.253, 8.662, 21.16], [4.268, 10.476, 15.752], [7.754, 10.032, 22.631], [0.752, 10.029, 22.627], [4.418, 6.413, 13.264], [2.504, 2.292, 20.869], [4.599, 3.186, 19.08], [0.452, 2.224, 14.794], [4.252, 7.222, 22.688], [4.896, 7.426, 17.806], [9.505, 2.296, 20.869], [0.425, 9.545, 13.973], [6.2, 0.478, 16.561], [2.372, 10.068, 18.53], [4.253, 3.413, 21.158], [7.738, 0.878, 15.35], [3.876, 8.971, 13.99], [9.623, 4.358, 18.593], [2.504, 6.073, 22.262], [6.003, 4.828, 20.675], [4.253, 1.972, 22.684], [4.255, 10.031, 22.633], [5.875, 4.692, 18.6], [7.753, 1.974, 22.682], [9.502, 10.073, 20.673], [0.906, 0.814, 17.716], [5.872, 1.62, 18.269], [9.505, 4.822, 20.672], [0.754, 1.971, 22.688], [4.044, 0.717, 17.725], [0.461, 7.222, 14.449], [4.954, 3.387, 14.134], [9.504, 6.075, 22.256], [9.906, 6.187, 18.045], [0.755, 8.659, 21.155], [2.506, 4.821, 20.677], [8.503, 0.191, 13.698], [7.696, 3.792, 19.049], [9.338, 0.235, 16.34], [4.027, 7.304, 14.69], [4.02, 4.428, 12.764], [4.863, 8.983, 12.187], [2.593, 4.513, 18.822], [6.115, 6.176, 12.216], [9.732, 3.515, 16.723], [5.598, 0.801, 14.163], [0.144, 5.194, 14.752], [2.625, 10.315, 13.09], [4.006, 8.723, 18.972], [8.37, 8.797, 18.337], [5.95, 3.174, 10.658], [9.858, 3.576, 14.957], [4.931, 8.502, 16.079]]}, "run_times": ["melt and quench of 2 cells with the learned potential PET-MAD, 64 runs (161 atoms): 2,026 to 5,312 s each on 4 vCPUs (AMD EPYC, Intel Xeon).", "r²SCAN relaxation, 128 runs (161 atoms): 101 to 1,311 s each on 16 vCPUs (AMD EPYC, Intel Xeon).", "HSE06 single point, 4 runs (161 atoms): 416 to 1,036 s each on 16 vCPUs (AMD EPYC, Intel Xeon)."]}